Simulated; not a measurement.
{"step": "CHCHO* → HCO* + CH*", "face": "Mo(110)", "about": "Part of a network of reactions for the thermal atomic layer deposition of Mo on itself. The slab was cut from the crystal at rev-vdW-DF2's lattice (a = 3.149 Å), and is 6.7 Å thick, with its lowest 50% of atoms held. In rev-vdW-DF2's tests of this slab with Cl, CO and an adatom, a finer k-mesh than the energies' moved an energy of adsorption by up to 0.03 eV (1.5%), a wider cell (where the site was the same) by 0.02 eV (0.8%), and more held layers by 0.02 eV (0.9%), where the percentages are of those energies' mean size. ", "method": "Plane-wave PAW DFT in our DFT code. rev-vdW-DF2 made the structures and vibrations, from starts that learned potentials proposed, and r²SCAN+rVV10, optB88-vdW and RPBE are single points on those structures. optB88-vdW is close kin to rev-vdW-DF2, so their agreement shows little, and RPBE has no dispersion, so it binds large fragments too weakly. A star marks what is adsorbed. Each fragment is alone in its cell on a clean face, where a film that grows is crowded and rough. Energies are electronic, with no zero-point energy unless they say so. The slab is Mo64, with its lowest 32 atoms held, in a cell of 1.12 nm² by 22.5 Å, with a dipole correction. Its k-mesh is 2×2 shifted for structures and 3×3 for energies, which are extrapolated from a Gaussian smearing of 0.2 eV. Each energy had a search for lower electronic states. rev-vdW-DF2's also tested for a magnet, and the other methods have spin only where it found one. Wavenumbers are with the slab held still, so by the reduced mass the stretch of a bond to one of its atoms is too low, by up to about half where that atom is much the lighter. Reactants and products are each at their lowest found, and apart, from runs that aren't among those timed here. Atoms count as bonded within 1.22 times the sum of their covalent radii plus 0.1 Å, and hollows of different stacking aren't told apart.", "search": "The learned potential PET-MAD began 18 scans and 40 guesses with the bonds half made, and refined the lowest, which it also tried at 24 other places. Another learned potential climbed from 32 copies of the lowest tops. DFT tried 3 of the lowest paths, and a lower one may exist. Moves between sites and conformers are taken to be faster than the step. One calculator jumped between all these structures, which is the likely cause of any warning on its trajectory's energy.", "known_errors": ["Against 15 barriers of small molecules on Ru, Rh, Ir and NiAl, derived from measurements (three are those of functionals that match molecular beams, one of them RPBE), the mean absolute error was 0.41 eV (46% of the mean size) in rev-vdW-DF2, 0.50 (55%) in r²SCAN+rVV10, 0.35 (39%) in optB88-vdW and 0.16 (18%) in RPBE. On average rev-vdW-DF2 put the 7 from the gas 0.56 eV (77%) too low, the 5 splittings on the surface 0.29 eV (31%) too low and the 3 recombinations 0.28 eV (22%) too high. In rev-vdW-DF2, 29 differences between them of over 0.2 eV (0.87 on average) were 58% off, and 86% had the right sign. So rev-vdW-DF2 missed our pass mark (0.2 eV and 25%, with differences under 50% off and 85% right in sign). RPBE met it. Trends between faces are barely tested. No measured case had a halogen, a precursor or a large ligand, or was on Mo or a silicide.", "A random 162 steps were searched again on PET-MAD alone, about three times as hard and from another seed. In rev-vdW-DF2 its top was over 0.1 eV lower (about 14% of a typical barrier) in 24, and that much higher in 11. Only 10 of the lower ones were converged saddles that lead to the products, and those were at most 0.5 eV lower.", "As a test of the program alone, VASP made r²SCAN+rVV10 single points on the same structures for 1099 steps of smaller fragments without spin. Its barriers differed from our DFT code's by a mean 0.004 eV (0.6% of their mean size), and by at most 0.03."], "outcome": "The top is a saddle that was converged on DFT's forces, with a negative curvature along its mode. DFT relaxations from its two sides gave the structures before and after it. Those could stop at 0.05 eV/Å, so either may be a shelf and no true minimum.", "top_above_the_reactants_eV": {"rev-vdW-DF2": 0.68, "r²SCAN+rVV10": 0.63, "optB88-vdW": 0.74, "RPBE": 0.71, "range": "0.11 eV, 16% of their mean size (0.11 eV without RPBE)"}, "reaction_energy_eV": {"rev-vdW-DF2": -0.55, "r²SCAN+rVV10": -0.68, "optB88-vdW": -0.5, "RPBE": -0.53, "range": "0.18 eV, 32% of their mean size (0.18 eV without RPBE)", "signs": "agree"}, "rates": {"about": "By transition-state theory, at kT/h over the highest in free energy of the top and the two sides, with no tunnelling, diffusion or count of equivalent paths. Where two fragments meet, a constant is per site, and is to be multiplied by both coverages. The adsorbate's atoms vibrate harmonically on a rigid slab, with imaginary modes and those under 50 cm⁻¹ raised to that, which understates the entropy of what is loosely bound.", "°C": [200, 300, 400], "forward": {"rev-vdW-DF2_zero_point_change_to_the_top_eV": -0.09, "rev-vdW-DF2_prefactor_over_the_top_at_300_°C_per_s": "5.0e+12", "log10_rate_constant_per_s": {"rev-vdW-DF2": [6.3, 7.5, 8.3], "r²SCAN+rVV10": [6.8, 7.9, 8.7], "optB88-vdW": [5.7, 7.0, 7.9], "RPBE": [6.1, 7.3, 8.1], "range": [1.1, 0.9, 0.8], "range_without_RPBE": [1.1, 0.9, 0.8]}}, "backward": {"rev-vdW-DF2_zero_point_change_to_the_top_eV": 0.02, "rev-vdW-DF2_prefactor_over_the_top_at_300_°C_per_s": "4.9e+12", "log10_rate_constant_per_s": {"rev-vdW-DF2": [-0.7, 1.6, 3.3], "r²SCAN+rVV10": [-1.6, 0.9, 2.7], "optB88-vdW": [-0.8, 1.6, 3.2], "RPBE": [-0.8, 1.6, 3.2], "range": [0.9, 0.7, 0.6], "range_without_RPBE": [0.9, 0.7, 0.6]}}}, "in_rev-vdW-DF2": {"apart": {"CHCHO*": "C to 2 Mo; C to 1 Mo; O to 2 Mo", "CH*": "C to 4 Mo", "HCO*": "C to 3 Mo; O to 2 Mo"}, "along_the_path": {"before": {"eV_against_the_top_on_the_structures_mesh": -0.52, "parting_C1–C3_Å": 1.44, "bonded": "C to 3 Mo; C to 2 Mo; O to 2 Mo"}, "top": {"eV_against_the_top_on_the_structures_mesh": 0.0, "parting_C1–C3_Å": 1.96, "bonded": "C to 3 Mo (×2); O to 2 Mo"}, "after": {"eV_against_the_top_on_the_structures_mesh": -1.07, "parting_C1–C3_Å": 3.14, "bonded": "C to 4 Mo; C to 3 Mo; O to 2 Mo"}}, "at_the_top": {"bonds_to_the_slab_Å": {"C1–Mo(s)": [2.09, 2.21, 2.32], "C3–Mo(s)": [2.09, 2.61, 2.69], "O5–Mo(s)": [2.14, 2.17]}, "own_bonds_Å": {"C1–H2": 1.1, "C3–H4": 1.11, "C3–O5": 1.37}, "bader_charge_e": -1.61, "bader_charges_e": {"C1": -0.86, "H2": 0.07, "C3": 0.21, "H4": 0.06, "O5": -1.1}, "work_function_eV": {"clean": 4.84, "with_it": 4.59}, "d_band_centre_of_the_bonded_atoms_when_clean_eV": -0.21, "largest_move_of_a_slab_atom_Å": 0.23, "wavenumbers_cm-1": "369i 194 222 318 393 432 497 516 650 831 911 1015 1197 2912 2982", "structure_Å": "C1 0.00 0.00 1.36; H2 0.12 -0.22 2.44; C3 -0.56 1.83 1.80; H4 -0.97 1.79 2.83; O5 0.64 2.49 1.73; Mo(s) -1.59 1.14 0.11; Mo(s) -0.73 -1.44 0.04; Mo(s) 1.33 1.23 0.10; Mo(s) 0.16 3.76 0.08"}}, "run_times": ["a search for a fragment's poses with the learned potential PET-MAD (69 atoms): 223 s on 16 vCPUs (AMD EPYC).", "a search for a step's saddles with the learned potential PET-MAD (69 atoms): 317 s on 16 vCPUs (AMD EPYC).", "rev-vdW-DF2 search for a saddle and its ends in our DFT code, with the learned potential PET-MAD choosing the steps, 2 runs (69 atoms): 268 to 539 s each on 16 vCPUs (AMD EPYC).", "rev-vdW-DF2 relaxation of a slab in our DFT code (64 atoms): 29 s on 16 vCPUs (AMD EPYC).", "rev-vdW-DF2 single point on a slab in our DFT code, with a search for lower electronic states, 3 runs (64 to 69 atoms): 19 to 253 s each on 16 vCPUs (AMD EPYC).", "r²SCAN+rVV10 single point on a slab in our DFT code, with a search for lower electronic states, 2 runs (64 to 69 atoms): 123 to 157 s each on 16 vCPUs (AMD EPYC).", "optB88-vdW single point on a slab in our DFT code, with a search for lower electronic states, 2 runs (64 to 69 atoms): 37 to 42 s each on 16 vCPUs (AMD EPYC).", "RPBE single point on a slab in our DFT code, with a search for lower electronic states, 2 runs (64 to 69 atoms): 32 to 35 s each on 16 vCPUs (AMD EPYC).", "searches for saddles and their ends with a learned potential, and not DFT (69 atoms): 22 s on one shared H100.", "rev-vdW-DF2 force constants of an adsorbate by finite differences in our DFT code (69 atoms): 339 s on 16 vCPUs (AMD EPYC)."]}